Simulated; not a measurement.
{"formula": "C10H12N2O8S2", "space_group": "P-1", "property": "effective masses", "method": {"name": "r²SCAN+rVV10 without spin–orbit coupling or phonons, as the bare bands' conductivity masses, averaged over each edge's carriers at 300 K", "program": "The DFT code and BoltzTraP2 26.3.1"}, "notes": ["A carrier's mass is the harmonic mean over directions.", "The distance to the next band is the least at one k-point, among the states within 0.1 eV of the edge.", "A density-of-states mass gives the effective density of states at 300 K, and can lie under the conductivity mass where a band isn't parabolic.", "Values are capped at 50 mₑ. A heavier mass is only rough, and the interpolation's noise can make it far too light.", "Coordinates of k are in the reciprocal axes of the conventional cell.", "The remaining notes are on the crystal's structure and ground state.", "In a crystal of molecules, the gap in r²SCAN+rVV10 was typically 35 to 45% narrower than by G₀W₀ in our tests."], "caution": "Some of these results are doubtful; see the notes after them.", "structure": {"cell": {"a": 6.837, "b": 6.81, "c": 7.863, "alpha": 71.51, "beta": 87.27, "gamma": 78.82}, "sites": [["C", "2i", 0.0399, 0.2384, 0.0243], ["C", "2i", 0.0487, 0.2567, 0.3684], ["C", "2i", 0.1209, 0.782, 0.6964], ["C", "2i", 0.125, 0.7923, 0.8699], ["C", "2i", 0.2104, 0.2847, 0.2578], ["H", "2i", 0.048, 0.2351, 0.8874], ["H", "2i", 0.0555, 0.2644, 0.5033], ["H", "2i", 0.2494, 0.804, 0.6114], ["H", "2i", 0.2552, 0.8212, 0.9233], ["H", "2i", 0.3201, 0.3072, 0.006], ["H", "2i", 0.3477, 0.3165, 0.2958], ["O", "2i", 0.2419, 0.7907, 0.2892], ["O", "2i", 0.4349, 0.092, 0.7574], ["O", "2i", 0.4521, 0.4063, 0.5291], ["O", "2i", 0.4865, 0.392, 0.8457], ["N", "2i", 0.2005, 0.2768, 0.0904], ["S", "2i", 0.4548, 0.7399, 0.2697]], "relaxed_in": "r²SCAN+rVV10", "starting_structure": "a measured one from the Crystallography Open Database"}, "values": {"electron_mass_mₑ": 6.4, "electron_masses_by_direction_mₑ": {"along c": 2.3, "at 13° from the normal to the ac plane": 28, "at 2° from the normal to the bc plane": "over 50"}, "electron_density_of_states_mass_mₑ": 9.8, "effective_density_of_conduction_states_at_300_K_per_cm3": 7.7e+20, "conduction_bottom_at": "zone-boundary point k = (0.5, 0.5, 0.5)", "distance_to_the_next_conduction_band_eV": 0.24, "hole_mass_mₑ": "over 50", "hole_masses_by_direction_mₑ": {"at 14° from [1−11]": 44, "at 13° from [011]": "over 50", "at 3° from [11−1]": "over 50"}, "hole_density_of_states_mass_mₑ": 21, "effective_density_of_valence_states_at_300_K_per_cm3": 2.4e+21, "valence_top_at": "zone-boundary point k = (0, 0.5, 0.5)", "distance_to_the_next_valence_band_eV": 0.09}, "ground_state": {"method": "r²SCAN+rVV10", "program": "dft", "energy_above_hull_meV_per_atom": 291, "magnetic_order": "none"}, "notes_on_the_results": {"notes": ["The conduction band comes within 0.02 eV of its bottom at the zone-boundary point k = (0, 0.5, 0.5) too.", "Electrons, whose edge lies at the zone-boundary point k = (0.5, 0.5, 0.5): 2.30 mₑ along c, 27.5 at 13° from the normal to the ac plane and 520 at 2° from the normal to the bc plane, with a harmonic mean of 6.35. Their band comes within 0.02 eV of that edge at the zone-boundary point k = (0, 0.5, 0.5), where the gap counts as direct. Their density-of-states mass, with all bands and valleys, is 9.76 mₑ. At the edge's own wavevector, the next band lies 0.42 eV higher. Among the states within 0.1 eV of the edge, that vertical distance falls to about 0.24 eV.", "Holes, whose edge lies at the zone-boundary point k = (0, 0.5, 0.5): 44.5 mₑ at 14° from [1−11], 71 at 13° from [011] and 160 at 3° from [11−1], with a harmonic mean of 70. Their density-of-states mass, with all bands and valleys, is 20.9 mₑ. At the edge's own wavevector, the next band lies 0.16 eV lower. Among the states within 0.1 eV of the edge, that vertical distance falls to about 0.09 eV.", "HSE06 puts the valence top at zone-boundary point k = (0, 0.5, 0), so the holes' masses may differ from these."], "on_the_method": {"known_error": "We have no test on crystals of molecules or on bands as narrow as its electrons' and holes', whose masses depend strongly on the functional, and whose real carriers often hop as small polarons."}}, "run_times": {"this_property": ["r²SCAN+rVV10 single point with band energies, 5 runs (34 atoms, 36 k-points): from 7 s (bands at 1 k-point) to 19 s (bands at 320 k-points) on 16 vCPUs (AMD EPYC), summing to 72 s.", "BoltzTraP2, band interpolation and Boltzmann transport (34 atoms, 6 bands, 347 irreducible k-points): 6 s on 4 vCPUs (AMD EPYC).", "Together these used 20 vCPU-minutes."]}}